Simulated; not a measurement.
{"subject": "A step of wet etching: the Si–N bond of Si(OH)₂–NH in the ring Si(OH)₂NH(SiH₂NH)₃, attacked in water by F⁻, with 3 further water molecules", "context": "The cluster is a free molecule that stands for one site of silicon nitride, with no lattice to hold it. The etchant is met in ammonium fluoride and buffered HF. Clusters and etchants are crossed systematically, so this needn't be a workable etch, and one step's rate isn't a film's etch rate.", "cluster_smiles": "O[Si:1]1(O)N[SiH2]N[SiH2]N[SiH2][NH:2]1", "etchant_smiles": "[F-:3]", "numbered_atoms": "1 is the centre, 2 leaves it, and 3 or an atom like it attacks. Protons on N, O, S and halogens are free to move, so the names are of the starting forms.", "total_charge": -1, "method": {"search": "A learned potential (OrbMol-v2), with a correction for the solvent that we fitted to DFT, searched at random for the complexes, intermediates and saddles, with protons passing directly or by way of the other molecules. It kept only paths on which the named etchant breaks the named bond, though a water may bind the centre too, and which leave the cluster's other bonds whole. So an attack by another of the molecules, on another bond or on a capping group may be faster. Most of that search ran on a quicker network that we taught to copy the potential, which then refined the lowest. All structures are closed shells, so no path by way of radicals, or of the solid's own electrons and holes, was searched.", "structures_and_vibrations": "B3LYP-D4 in PySCF, in a C-PCM continuum of water with SMD's radii (but at least 2 Å for metals), then converged the lowest candidates, followed each saddle downhill to both its ends by relaxations in short steps, and gave the vibrations, by differences of its forces. Its basis is def2-SVP on H to F, and def2-TZVP on heavier atoms without the main groups' f functions, with diffuse functions on N, chalcogens and halogens. Every structure, vibration and energy here is from DFT or beyond. ", "energies": "Final energies are single points by PySCF, in the def2-TZVPD basis with density fitting, in SMD's continuum of water at 25 °C, with SMD18's radii for Br and I and at least 2 Å for each metal. Elements past Kr have def2's scalar-relativistic core potentials, and there is no other relativity, no spin–orbit coupling and no counterpoise correction. The second continuum is C-PCM, with 1.2 times the van der Waals radii (1.32 Å for H, and at least 2.4 Å for metals) and no surface tensions. The values in a vacuum are on the same structures. There most ions with two or more negative charges don't bind their last electrons, which only the basis holds in. CCSD(T) is a composite estimate of its basis limit in a vacuum, with ωB97M-V's solvation energy added: Hartree–Fock in quadruple zeta, MP2's correlation extrapolated from triple and quadruple zeta (both by PySCF), and Psi4's DLPNO-CCSD(T) less its local MP2 in triple zeta, with its normal cut-offs, but for a tight one on pairs and looser ones on triples. The bases are jun-cc-pV(n+d)Z for H, B to F and Al to Cl, cc-pwCVnZ for the d block, and aug-cc-pwCVnZ less its highest diffuse shell for the heavier p block, with core potentials from Cu on. The d block's outer cores and the heavier p block's d shells are correlated, and other cores are frozen. On 14 small reactions of ours, the local approximation was 0.014 eV (0.6% of their mean size) from canonical CCSD(T) on average, and at most 0.04 eV (3%), and bound every complex a little too weakly. ωB97M-V was repeated in def2-QZVPPD, as a check of the basis. Psi4 repeated ωB97M-V as a second code, with PCMSolver's IEF-PCM on the same spheres, in the median of five tilings. It began from PySCF's orbitals in a small basis, and took from PySCF SMD's surface tensions and any core potentials' integrals.", "charges_and_bond_orders": "Charges, Wiberg's bond orders (both in intrinsic atomic orbitals) and frontier levels are ωB97M-V's in SMD. Atoms are numbered by their lines in that point's own structure, and angles are in degrees.", "free_energies": "A free energy adds to each method's energy the zero-point and thermal terms of a rigid rotor and harmonic oscillator, with Grimme's free-rotor entropy for soft modes, at 1 mol/L. Each state is the lowest arrangement that was found for it, with no symmetry number or entropy of conformers, so values are for one bond. Changes of conformer and of hydrogen bonds, the moves of protons away from an intermediate's centre or within the reactants' and products' complexes, and a metal's uptake of water are all taken to be fast.", "barriers_and_rates": "The barrier is the largest rise in free energy along the path, from the separate reactants, their complex, or any intermediate that is reached before that rise's top. B3LYP-D4, with estimated thermal terms, judges which minima off the path are so reached. But where such a minimum seemed deep enough to raise the barrier, and its way in lay within about 30 kJ/mol of that top, ωB97M-V at 25 °C settles it for all methods. Every method's barrier is along the path that is lowest by ωB97M-V, which needn't be its own lowest. Rates are Eyring's, with no tunnelling or recrossing. The continuum is that of pure water at 25 °C at every temperature, which is a rough stand-in for a hot or concentrated bath, and its own entropy is counted in the energy. Bringing molecules together costs a gas's entropy here, so a barrier from the separate reactants probably grows too fast with temperature, by roughly 15 kJ/mol in 100 K, and these rates give no reliable activation energy."}, "known_errors": "These calculations missed their check against measurements, in every method. On 31 measured rates of molecules in water, ωB97M-V's barriers are 13 kJ/mol (17%) off on average, which is over a hundredfold in rate. It orders 49 of 53 clearly different pairs of molecules' rates rightly, but its differences are about as far off as the measured ones are large. Against 19 etch rates of Si, Ge and their compounds, each taken as one site's barrier, it's 27 kJ/mol (30%) off, and orders only 16 of 21 clear pairs rightly, so it doesn't predict selectivities. Its 22 activation energies are 30 kJ/mol (51%) too low on average. No molecule tested an oxidation, fluoride's attack on Si, or any bond of Si or Ge but Si–O, and nothing tested HfO₂, ZrO₂, a low-k film or any III–V compound but AlN. For Si–N bonds, ωB97M-V's barriers are 38 kJ/mol (40%) too low on average against six etch rates of silicon nitride, and they wrongly make it faster than silica in dilute HF. In our own tests, three new searches in place of the one, with an earlier and less thorough way of following them up, moved 102 barriers by 4 kJ/mol (6%) on average, 13 of them by over 10, and by at most 26. Converging and vibrating the structures again in a triple-zeta basis on every atom moved 21 smaller cases' barriers by 1.2 kJ/mol (1.4%) on average, and by at most 4. The forces leave out the grid's response. Adding it, on a finer grid, moved 34 structures' free energies by 0.3 kJ/mol on average (0.4% of a typical barrier), and by at most 3.", "separate_reactants": {"about": "The zero of every level is the cluster alone at 1 mol/L, and the etchant together with its waters at 1 mol/L, each in the continuum.", "cluster": {"centre": "Si2", "centre's_charge": 1.86, "centre's_neighbours": [{"atoms": "Si2–N10", "group": "NH(Si), which leaves", "length_ang": 1.708, "bond_order": 0.78, "charge": -1.21, "hydrogen_bonds_accepted": 0}, {"atoms": "Si2–O1", "group": "OH", "length_ang": 1.645, "bond_order": 0.75, "charge": -0.91, "hydrogen_bonds_accepted": 0, "angle_from_the_leaving_atom": 106}, {"atoms": "Si2–O3", "group": "OH", "length_ang": 1.655, "bond_order": 0.71, "charge": -0.92, "hydrogen_bonds_accepted": 0, "angle_from_the_leaving_atom": 115}, {"atoms": "Si2–N4", "group": "NH(Si)", "length_ang": 1.714, "bond_order": 0.75, "charge": -1.21, "hydrogen_bonds_accepted": 0, "angle_from_the_leaving_atom": 109}], "highest_filled_eV": -9.544, "lowest_empty_eV": 0.787}, "etchant_with_its_waters": {"molecules": "F⁻ + 3 H₂O", "highest_filled_eV": -11.043, "imaginary_modes_counted_as_real_per_cm": ["44i"]}}, "mechanism": "associative: the centre takes a new group, and the bond breaks afterwards", "lowest_path_found": [{"point": "the reactants' complex", "molecules": "Si₄H₁₂N₄O₂ + F⁻ + 3 H₂O", "free_energy_at_25_C_kJ_per_mol": {"ωB97M-V": 22.0, "PBE0-D3(BJ)": 17.3, "r²SCAN-D4": 10.6, "LC-ωPBE-D3(BJ)": 27.7, "ωB97M-V in C-PCM": 16.4}, "energy_without_thermal_terms_by_ωB97M-V_kJ_per_mol": -58.2, "centre": "Si2", "centre's_charge": 1.83, "centre's_neighbours": [{"atoms": "Si2–N10", "group": "NH(Si), which leaves", "length_ang": 1.735, "bond_order": 0.72, "charge": -1.2, "hydrogen_bonds_accepted": 1}, {"atoms": "Si2–O1", "group": "OH", "length_ang": 1.644, "bond_order": 0.75, "charge": -0.94, "hydrogen_bonds_accepted": 0, "angle_from_the_leaving_atom": 108}, {"atoms": "Si2–O3", "group": "OH", "length_ang": 1.636, "bond_order": 0.79, "charge": -0.95, "hydrogen_bonds_accepted": 0, "angle_from_the_leaving_atom": 111}, {"atoms": "Si2–N4", "group": "NH(Si)", "length_ang": 1.716, "bond_order": 0.77, "charge": -1.2, "hydrogen_bonds_accepted": 0, "angle_from_the_leaving_atom": 111}]}, {"point": "saddle 1", "what": "Between the two ends of its descents, Si2–F11 forms.", "unstable_mode_per_cm": "51i", "that_mode_mostly_changes": ["Si2–F11"], "free_energy_at_25_C_kJ_per_mol": {"ωB97M-V": 30.4, "PBE0-D3(BJ)": 44.9, "r²SCAN-D4": 29.9, "LC-ωPBE-D3(BJ)": 45.1, "ωB97M-V in C-PCM": 31.3}, "energy_without_thermal_terms_by_ωB97M-V_kJ_per_mol": -47.7, "centre": "Si2", "centre's_charge": 1.82, "centre's_neighbours": [{"atoms": "Si2–N10", "group": "NH(Si), which leaves", "length_ang": 1.734, "bond_order": 0.73, "charge": -1.19, "hydrogen_bonds_accepted": 1}, {"atoms": "Si2–O1", "group": "OH", "length_ang": 1.679, "bond_order": 0.69, "charge": -0.93, "hydrogen_bonds_accepted": 0, "angle_from_the_leaving_atom": 103}, {"atoms": "Si2–O3", "group": "OH", "length_ang": 1.665, "bond_order": 0.71, "charge": -0.92, "hydrogen_bonds_accepted": 0, "angle_from_the_leaving_atom": 112}, {"atoms": "Si2–N4", "group": "NH(Si)", "length_ang": 1.714, "bond_order": 0.77, "charge": -1.19, "hydrogen_bonds_accepted": 0, "angle_from_the_leaving_atom": 121}, {"atoms": "Si2–F11", "group": "F", "length_ang": 2.344, "bond_order": 0.13, "charge": -0.63, "hydrogen_bonds_accepted": 1, "angle_from_the_leaving_atom": 77}]}, {"point": "intermediate 1", "what": "an adduct", "molecules": "Si₄H₁₂N₄O₂F⁻ + 3 H₂O", "free_energy_at_25_C_kJ_per_mol": {"ωB97M-V": 24.4, "PBE0-D3(BJ)": 35.3, "r²SCAN-D4": 22.5, "LC-ωPBE-D3(BJ)": 35.1, "ωB97M-V in C-PCM": 23.4}, "energy_without_thermal_terms_by_ωB97M-V_kJ_per_mol": -58.7, "centre": "Si2", "centre's_charge": 1.8, "centre's_neighbours": [{"atoms": "Si2–N10", "group": "NH(Si), which leaves", "length_ang": 1.74, "bond_order": 0.73, "charge": -1.19, "hydrogen_bonds_accepted": 0}, {"atoms": "Si2–O1", "group": "OH", "length_ang": 1.688, "bond_order": 0.7, "charge": -0.92, "hydrogen_bonds_accepted": 0, "angle_from_the_leaving_atom": 118}, {"atoms": "Si2–O3", "group": "OH", "length_ang": 1.761, "bond_order": 0.55, "charge": -0.87, "hydrogen_bonds_accepted": 2, "angle_from_the_leaving_atom": 96}, {"atoms": "Si2–N4", "group": "NH(Si)", "length_ang": 1.753, "bond_order": 0.7, "charge": -1.18, "hydrogen_bonds_accepted": 1, "angle_from_the_leaving_atom": 122}, {"atoms": "Si2–F11", "group": "F", "length_ang": 1.834, "bond_order": 0.37, "charge": -0.62, "hydrogen_bonds_accepted": 0, "angle_from_the_leaving_atom": 86}]}, {"point": "saddle 2", "what": "Between the two ends of its descents, H31 moves from O14 to N4.", "unstable_mode_per_cm": "175i", "that_mode_mostly_changes": ["O14–H31", "N4–H31"], "free_energy_at_25_C_kJ_per_mol": {"ωB97M-V": 75.2, "PBE0-D3(BJ)": 76.2, "r²SCAN-D4": 60.8, "LC-ωPBE-D3(BJ)": 82.6, "ωB97M-V in C-PCM": 70.9}, "energy_without_thermal_terms_by_ωB97M-V_kJ_per_mol": -3.4, "centre": "Si2", "centre's_charge": 1.83, "centre's_neighbours": [{"atoms": "Si2–N10", "group": "NH(Si), which leaves", "length_ang": 1.729, "bond_order": 0.77, "charge": -1.19, "hydrogen_bonds_accepted": 0}, {"atoms": "Si2–O1", "group": "OH", "length_ang": 1.714, "bond_order": 0.63, "charge": -0.98, "hydrogen_bonds_accepted": 0, "angle_from_the_leaving_atom": 98}, {"atoms": "Si2–O3", "group": "OH", "length_ang": 1.678, "bond_order": 0.72, "charge": -0.91, "hydrogen_bonds_accepted": 0, "angle_from_the_leaving_atom": 126}, {"atoms": "Si2–N4", "group": "NH₂(Si)", "length_ang": 1.848, "bond_order": 0.54, "charge": -1.02, "hydrogen_bonds_accepted": 0, "angle_from_the_leaving_atom": 117}, {"atoms": "Si2–F11", "group": "F", "length_ang": 1.831, "bond_order": 0.37, "charge": -0.63, "hydrogen_bonds_accepted": 0, "angle_from_the_leaving_atom": 86}], "other_changing_bonds": [{"atoms": "N4–H31", "length_ang": 1.154, "bond_order": 0.58}, {"atoms": "O14–H31", "length_ang": 1.423, "bond_order": 0.27}]}, {"point": "intermediate 2", "what": "an adduct", "molecules": "Si₄H₁₃N₄O₂F + OH⁻ + 2 H₂O", "free_energy_at_25_C_kJ_per_mol": {"ωB97M-V": 74.1, "PBE0-D3(BJ)": 75.4, "r²SCAN-D4": 60.3, "LC-ωPBE-D3(BJ)": 81.6, "ωB97M-V in C-PCM": 70.1}, "energy_without_thermal_terms_by_ωB97M-V_kJ_per_mol": -3.5, "note": "It's the same molecule as intermediate 3, but for its conformer and any protons away from the centre, with a like group named as the one that leaves. So no saddle need be crossed between them.", "centre": "Si2", "centre's_charge": 1.83, "centre's_neighbours": [{"atoms": "Si2–N10", "group": "NH(Si), which leaves", "length_ang": 1.728, "bond_order": 0.77, "charge": -1.19, "hydrogen_bonds_accepted": 0}, {"atoms": "Si2–O1", "group": "OH", "length_ang": 1.712, "bond_order": 0.63, "charge": -0.98, "hydrogen_bonds_accepted": 0, "angle_from_the_leaving_atom": 98}, {"atoms": "Si2–O3", "group": "OH", "length_ang": 1.677, "bond_order": 0.72, "charge": -0.91, "hydrogen_bonds_accepted": 0, "angle_from_the_leaving_atom": 126}, {"atoms": "Si2–N4", "group": "NH₂(Si)", "length_ang": 1.856, "bond_order": 0.53, "charge": -1.01, "hydrogen_bonds_accepted": 0, "angle_from_the_leaving_atom": 117}, {"atoms": "Si2–F11", "group": "F", "length_ang": 1.827, "bond_order": 0.38, "charge": -0.62, "hydrogen_bonds_accepted": 0, "angle_from_the_leaving_atom": 86}], "imaginary_modes_counted_as_real_per_cm": ["3i"]}, {"point": "intermediate 3", "what": "an adduct", "molecules": "Si₄H₁₃N₄O₂F + OH⁻ + 2 H₂O", "free_energy_at_25_C_kJ_per_mol": {"ωB97M-V": 70.9, "PBE0-D3(BJ)": 71.4, "r²SCAN-D4": 59.6, "LC-ωPBE-D3(BJ)": 77.0, "ωB97M-V in C-PCM": 67.7}, "energy_without_thermal_terms_by_ωB97M-V_kJ_per_mol": -6.3, "note": "It's the same molecule as intermediate 2, but for its conformer and any protons away from the centre, with a like group named as the one that leaves. So no saddle need be crossed between them.", "centre": "Si2", "centre's_charge": 1.84, "centre's_neighbours": [{"atoms": "Si2–N10", "group": "NH₂(Si), which leaves", "length_ang": 2.023, "bond_order": 0.39, "charge": -0.94, "hydrogen_bonds_accepted": 0}, {"atoms": "Si2–O1", "group": "OH", "length_ang": 1.647, "bond_order": 0.75, "charge": -0.95, "hydrogen_bonds_accepted": 0, "angle_from_the_leaving_atom": 86}, {"atoms": "Si2–O3", "group": "OH", "length_ang": 1.683, "bond_order": 0.69, "charge": -0.93, "hydrogen_bonds_accepted": 0, "angle_from_the_leaving_atom": 85}, {"atoms": "Si2–N4", "group": "NH(Si)", "length_ang": 1.74, "bond_order": 0.73, "charge": -1.19, "hydrogen_bonds_accepted": 0, "angle_from_the_leaving_atom": 92}, {"atoms": "Si2–F11", "group": "F", "length_ang": 1.737, "bond_order": 0.48, "charge": -0.63, "hydrogen_bonds_accepted": 1, "angle_from_the_leaving_atom": 176}]}, {"point": "saddle 3", "what": "Between the two ends of its descents, Si2–N10 breaks and H15 moves from O1 to O12.", "unstable_mode_per_cm": "752i", "that_mode_mostly_changes": ["O12–H15", "O1–H15"], "free_energy_at_25_C_kJ_per_mol": {"ωB97M-V": 72.2, "PBE0-D3(BJ)": 70.9, "r²SCAN-D4": 58.3, "LC-ωPBE-D3(BJ)": 77.0, "ωB97M-V in C-PCM": 67.8}, "energy_without_thermal_terms_by_ωB97M-V_kJ_per_mol": 2.8, "centre": "Si2", "centre's_charge": 1.83, "centre's_neighbours": [{"atoms": "Si2–N10", "group": "NH₂(Si), which leaves", "length_ang": 2.101, "bond_order": 0.34, "charge": -0.96, "hydrogen_bonds_accepted": 0}, {"atoms": "Si2–O1", "group": "OH", "length_ang": 1.631, "bond_order": 0.81, "charge": -1.0, "hydrogen_bonds_accepted": 1, "angle_from_the_leaving_atom": 90}, {"atoms": "Si2–O3", "group": "OH", "length_ang": 1.686, "bond_order": 0.68, "charge": -0.91, "hydrogen_bonds_accepted": 0, "angle_from_the_leaving_atom": 82}, {"atoms": "Si2–N4", "group": "NH(Si)", "length_ang": 1.744, "bond_order": 0.73, "charge": -1.19, "hydrogen_bonds_accepted": 0, "angle_from_the_leaving_atom": 90}, {"atoms": "Si2–F11", "group": "F", "length_ang": 1.724, "bond_order": 0.49, "charge": -0.66, "hydrogen_bonds_accepted": 0, "angle_from_the_leaving_atom": 173}], "other_changing_bonds": [{"atoms": "O1–H15", "length_ang": 1.176, "bond_order": 0.46}, {"atoms": "O12–H15", "length_ang": 1.248, "bond_order": 0.4}]}, {"point": "the products' complex", "molecules": "Si₄H₁₂N₄O₂F⁻ + 3 H₂O", "free_energy_at_25_C_kJ_per_mol": {"ωB97M-V": 6.4, "PBE0-D3(BJ)": 2.2, "r²SCAN-D4": -6.5, "LC-ωPBE-D3(BJ)": 13.4, "ωB97M-V in C-PCM": 4.0}, "energy_without_thermal_terms_by_ωB97M-V_kJ_per_mol": -66.8, "centre": "Si2", "centre's_charge": 1.88, "centre's_neighbours": [{"atoms": "Si2–N10", "group": "NH₂(Si), which leaves", "length_ang": 3.891, "bond_order": 0, "charge": -1.01, "hydrogen_bonds_accepted": 1}, {"atoms": "Si2–O1", "group": "OH", "length_ang": 1.64, "bond_order": 0.74, "charge": -0.95, "hydrogen_bonds_accepted": 0}, {"atoms": "Si2–O3", "group": "O", "length_ang": 1.584, "bond_order": 0.95, "charge": -1.06, "hydrogen_bonds_accepted": 3}, {"atoms": "Si2–N4", "group": "NH(Si)", "length_ang": 1.725, "bond_order": 0.73, "charge": -1.21, "hydrogen_bonds_accepted": 0}, {"atoms": "Si2–F11", "group": "F", "length_ang": 1.639, "bond_order": 0.58, "charge": -0.61, "hydrogen_bonds_accepted": 0}]}], "barrier": {"at_25_C_kJ_per_mol": {"ωB97M-V": 75.2, "PBE0-D3(BJ)": 76.2, "r²SCAN-D4": 60.8, "LC-ωPBE-D3(BJ)": 82.6, "ωB97M-V in C-PCM": 70.9}, "range_over_the_methods_kJ_per_mol": 21.8, "that_range_as_percent_of_ωB97M-V's_barrier": 29, "by_ωB97M-V_it_runs": "from the separate reactants to saddle 2", "its_parts_by_ωB97M-V_kJ_per_mol": {"energy_in_a_vacuum": -81.0, "the_continuum": 77.6, "zero_point_energy": 11.9, "thermal_enthalpy": -8.4, "minus_T_times_entropy": 75.1}, "the_same_rise_by_the_structures'_B3LYP-D4_kJ_per_mol": 85.9, "the_same_rise_in_repeats_kJ_per_mol": {"ωB97M-V/def2-QZVPPD": 80.2, "ωB97M-V by Psi4": 74.9}}, "rates": [{"celsius": 25, "barrier_by_ωB97M-V_kJ_per_mol": 75.2, "log10_of_the_rate_per_second_with_1_mol_per_L_of_etchant": {"ωB97M-V": -0.4, "PBE0-D3(BJ)": -0.6, "r²SCAN-D4": 2.1, "LC-ωPBE-D3(BJ)": -1.7, "ωB97M-V in C-PCM": 0.4}, "log10_of_the_dilute_rate_constant_from_the_separate_reactants_by_ωB97M-V_L_per_mol_s": -0.4}, {"celsius": 80, "barrier_by_ωB97M-V_kJ_per_mol": 88.4, "log10_of_the_rate_per_second_with_1_mol_per_L_of_etchant": {"ωB97M-V": -0.2, "PBE0-D3(BJ)": -0.4, "r²SCAN-D4": 1.9, "LC-ωPBE-D3(BJ)": -1.3, "ωB97M-V in C-PCM": 0.4}}], "another_path": {"mechanism": "associative: the centre takes a new group, and the bond breaks afterwards", "points": ["the reactants' complex", "saddle 1", "intermediate 1", {"point": "saddle 4", "what": "Between the two ends of its descents, H26 moves from O12 to N10.", "unstable_mode_per_cm": "1040i", "that_mode_mostly_changes": ["O12–H26", "N10–H26"], "free_energy_at_25_C_kJ_per_mol": {"ωB97M-V": 80.4, "PBE0-D3(BJ)": 77.1, "r²SCAN-D4": 64.0, "LC-ωPBE-D3(BJ)": 83.8, "ωB97M-V in C-PCM": 75.4}, "energy_without_thermal_terms_by_ωB97M-V_kJ_per_mol": 3.9, "centre": "Si2", "centre's_charge": 1.83, "centre's_neighbours": [{"atoms": "Si2–N10", "group": "NH₂(Si), which leaves", "length_ang": 1.921, "bond_order": 0.49, "charge": -1.05, "hydrogen_bonds_accepted": 0}, {"atoms": "Si2–O1", "group": "OH", "length_ang": 1.674, "bond_order": 0.72, "charge": -0.94, "hydrogen_bonds_accepted": 0, "angle_from_the_leaving_atom": 94}, {"atoms": "Si2–O3", "group": "OH", "length_ang": 1.702, "bond_order": 0.65, "charge": -0.88, "hydrogen_bonds_accepted": 1, "angle_from_the_leaving_atom": 86}, {"atoms": "Si2–N4", "group": "NH(Si)", "length_ang": 1.749, "bond_order": 0.73, "charge": -1.18, "hydrogen_bonds_accepted": 0, "angle_from_the_leaving_atom": 94}, {"atoms": "Si2–F11", "group": "F", "length_ang": 1.749, "bond_order": 0.47, "charge": -0.67, "hydrogen_bonds_accepted": 0, "angle_from_the_leaving_atom": 174}], "other_changing_bonds": [{"atoms": "N10–H26", "length_ang": 1.258, "bond_order": 0.47}, {"atoms": "O12–H26", "length_ang": 1.275, "bond_order": 0.38}]}, "intermediate 3", "saddle 3", "the products' complex"], "barrier_at_25_C_kJ_per_mol": {"ωB97M-V": 80.4, "PBE0-D3(BJ)": 77.1, "r²SCAN-D4": 64.0, "LC-ωPBE-D3(BJ)": 83.8, "ωB97M-V in C-PCM": 75.4}}, "net_reaction": {"about": "That bond's reaction with the neutral reagent, between separate molecules in the continuum with no explicit water, each at 1 mol/L but for water, which is pure. Against eight measured equilibria, ωB97M-V's net reactions are 28 kJ/mol (109%) too favourable for the four in which HF replaces a borate's OH, and 6 (47%) off on average for the rest. Against the NBS tables (Wagman et al., J. Phys. Chem. Ref. Data 11, Suppl. 2, 1982), ωB97M-V in SMD hydrates a lone HF 14 kJ/mol (43%) too weakly, and a water 4 kJ/mol (16%) too strongly, which by itself makes the side with HF too high.", "smiles": "F + O[Si]1(O)N[SiH2]N[SiH2]N[SiH2]N1 >> N[SiH2]N[SiH2]N[SiH2]N[Si](O)(O)F", "free_energy_at_25_C_kJ_per_mol": {"ωB97M-V": -56.0, "PBE0-D3(BJ)": -58.2, "r²SCAN-D4": -67.1, "LC-ωPBE-D3(BJ)": -52.2, "CCSD(T)": -54.3, "ωB97M-V in C-PCM": -56.4}, "energy_without_thermal_terms_by_ωB97M-V_kJ_per_mol": -98.7}, "other_saddles_or_held_points": {"about": "These are the structures' own B3LYP-D4 energies, with no thermal terms, above the reactants' complex. None is on the paths above.", "list": [{"between": ["the products' complex", "an adduct"], "is_a_saddle": true, "energy_kJ_per_mol": 62.0, "changing_bonds_ang": ["Si–N 2.35"]}, {"between": ["intermediate 3", "an adduct"], "is_a_saddle": true, "energy_kJ_per_mol": 76.7, "changing_bonds_ang": ["O–H 1.25", "O–H 1.17"]}, {"between": ["intermediate 1", "an adduct"], "is_a_saddle": true, "energy_kJ_per_mol": 88.7, "changing_bonds_ang": ["N–H 1.20", "O–H 1.34"]}]}, "starts_in_the_search": 9772, "series": ["Si(OH)₂ in a ring of NH and SiH₂, in which what changes is the ring's size", "Si(OH)₂–NH in the ring Si(OH)₂NH(SiH₂NH)₃ with each etchant"], "structures_ang": {"the separate cluster": ["O -1.517 -2.565 1.711", "Si -0.863 -1.214 1.038", "O -0.371 -0.278 2.311", "N 0.522 -1.496 0.069", "Si 2.095 -0.783 0.196", "N 1.982 0.932 0.028", "Si 1.036 1.786 -1.146", "N -0.671 1.813 -0.865", "Si -1.829 0.583 -1.235", "N -2.094 -0.518 0.079", "H -0.992 -3.049 2.367", "H -0.110 0.636 2.122", "H 0.406 -2.160 -0.698", "H 2.757 -1.037 1.498", "H 2.887 -1.416 -0.888", "H 2.476 1.496 0.721", "H 1.216 1.107 -2.451", "H 1.536 3.179 -1.173", "H -0.978 2.491 -0.162", "H -3.153 1.175 -1.542", "H -1.289 -0.119 -2.422", "H -3.048 -0.562 0.442"], "the reactants' complex": ["O -1.337 0.375 0.934", "Si 0.209 0.875 0.685", "O 0.303 2.480 0.384", "N 1.126 0.596 2.109", "Si 2.121 -0.752 2.517", "N 1.338 -2.274 2.278", "Si 1.733 -3.498 1.127", "N 1.701 -2.840 -0.470", "Si 0.589 -1.687 -1.118", "N 0.848 -0.033 -0.648", "F -1.041 3.555 -1.499", "O -0.838 1.307 -2.828", "O -3.490 3.285 -0.736", "O -3.018 0.593 -1.188", "H -1.972 0.429 0.172", "H -0.240 2.899 -0.352", "H 1.030 1.301 2.842", "H 2.513 -0.547 3.934", "H 3.342 -0.835 1.676", "H 0.537 -2.476 2.879", "H 3.090 -4.075 1.305", "H 0.729 -4.573 1.341", "H 2.454 -3.135 -1.093", "H 0.718 -1.773 -2.593", "H -0.781 -2.027 -0.681", "H 1.739 0.342 -0.986", "H -0.202 0.845 -2.246", "H -0.910 2.209 -2.414", "H -2.555 3.462 -1.049", "H -4.064 3.739 -1.371", "H -3.343 1.512 -1.029", "H -2.329 0.721 -1.880"], "saddle 1": ["O 1.512 -0.936 -3.021", "Si 0.950 -0.319 -1.564", "O 0.270 1.118 -2.058", "N 2.431 -0.166 -0.715", "Si 2.743 0.621 0.790", "N 2.274 -0.183 2.249", "Si 0.710 -0.643 2.819", "N -0.178 -1.812 1.906", "Si -1.076 -1.622 0.444", "N -0.242 -1.480 -1.075", "F 0.267 0.497 0.525", "O -3.043 2.034 -1.343", "O -1.468 2.384 0.884", "O -2.655 -0.473 -2.555", "H 0.840 -1.119 -3.692", "H -0.181 1.605 -1.355", "H 3.249 -0.526 -1.204", "H 4.236 0.645 0.871", "H 2.313 2.040 0.783", "H 3.049 -0.606 2.759", "H -0.136 0.537 3.111", "H 0.987 -1.318 4.122", "H -0.119 -2.770 2.253", "H -2.102 -0.568 0.583", "H -1.810 -2.915 0.300", "H -0.166 -2.364 -1.581", "H -2.482 2.168 -0.538", "H -2.777 2.741 -1.950", "H -1.972 2.195 1.689", "H -0.796 1.651 0.821", "H -2.780 0.408 -2.137", "H -1.847 -0.824 -2.124"], "intermediate 1": ["O -0.161 -2.893 0.879", "Si -0.393 -1.277 0.450", "O -2.067 -1.558 -0.020", "N 0.043 -0.749 -1.164", "Si 1.687 -0.553 -1.677", "N 2.470 0.863 -1.059", "Si 2.771 1.404 0.555", "N 1.382 1.835 1.506", "Si 0.399 0.827 2.534", "N -0.761 -0.140 1.714", "F 1.364 -0.957 0.868", "O -0.663 2.081 -0.836", "O -2.871 -2.349 -2.491", "O -3.268 0.931 -0.498", "H 0.724 -3.065 1.228", "H -2.579 -2.071 -1.586", "H -0.635 -0.934 -1.901", "H 2.512 -1.756 -1.410", "H 1.637 -0.365 -3.154", "H 2.551 1.609 -1.752", "H 3.599 0.411 1.277", "H 3.550 2.662 0.408", "H 1.321 2.832 1.720", "H 1.271 0.006 3.412", "H -0.360 1.769 3.402", "H -1.735 0.140 1.810", "H -0.111 2.230 -0.044", "H -0.438 1.147 -1.057", "H -2.588 -2.028 0.646", "H -3.277 -1.554 -2.868", "H -2.457 1.476 -0.559", "H -2.915 0.028 -0.330"], "saddle 2": ["O 1.732 -2.466 0.696", "Si 1.376 -0.847 1.129", "O 2.765 -0.759 2.066", "N 1.551 -0.215 -0.599", "Si 1.789 1.543 -0.860", "N 0.332 2.437 -0.749", "Si -0.870 2.652 0.489", "N -1.768 1.255 0.938", "Si -1.390 0.088 2.152", "N -0.231 -1.113 1.711", "F 1.091 0.916 1.533", "O -0.362 -3.423 -0.948", "O -2.954 -0.066 -1.553", "O -0.522 -0.998 -1.912", "H 1.045 -2.885 0.136", "H 2.890 0.110 2.472", "H 2.294 -0.751 -1.062", "H 2.898 2.006 -0.002", "H 2.228 1.654 -2.275", "H 0.046 2.830 -1.647", "H -0.293 3.241 1.717", "H -1.806 3.632 -0.123", "H -2.339 0.876 0.170", "H -0.995 0.838 3.370", "H -2.635 -0.670 2.456", "H -0.563 -2.075 1.692", "H -0.081 -4.021 -1.655", "H -0.454 -2.512 -1.387", "H -2.016 -0.403 -1.722", "H -3.082 0.650 -2.193", "H 0.614 -0.539 -1.190", "H -0.290 -0.985 -2.852"], "intermediate 2": ["O 1.737 -2.462 0.694", "Si 1.379 -0.847 1.135", "O 2.774 -0.757 2.063", "N 1.555 -0.213 -0.600", "Si 1.785 1.550 -0.862", "N 0.322 2.433 -0.750", "Si -0.880 2.644 0.489", "N -1.771 1.243 0.937", "Si -1.390 0.081 2.156", "N -0.226 -1.116 1.717", "F 1.094 0.913 1.534", "O -0.365 -3.415 -0.927", "O -2.949 -0.038 -1.585", "O -0.544 -1.017 -1.928", "H 1.045 -2.882 0.139", "H 2.900 0.111 2.469", "H 2.306 -0.744 -1.057", "H 2.893 2.009 -0.002", "H 2.222 1.661 -2.277", "H 0.034 2.822 -1.649", "H -0.303 3.234 1.716", "H -1.820 3.621 -0.123", "H -2.337 0.860 0.167", "H -0.996 0.835 3.370", "H -2.632 -0.681 2.462", "H -0.554 -2.080 1.698", "H -0.097 -4.023 -1.631", "H -0.463 -2.507 -1.379", "H -2.015 -0.398 -1.750", "H -3.033 0.722 -2.178", "H 0.643 -0.535 -1.178", "H -0.314 -1.024 -2.868"], "intermediate 3": ["O 0.731 -1.482 -0.813", "Si -0.702 -1.594 -0.010", "O -1.120 -3.095 0.625", "N -1.671 -0.207 0.396", "Si -2.065 0.631 1.842", "N -0.825 1.770 2.238", "Si 0.368 2.440 1.185", "N 1.488 1.206 0.741", "Si 1.781 -0.214 1.633", "N 0.404 -1.393 1.672", "F -1.645 -1.876 -1.441", "O 2.444 1.363 -2.080", "O 0.976 -0.466 -3.169", "O -1.575 0.031 -3.512", "H -0.176 -1.275 2.511", "H -1.729 -3.589 0.056", "H -2.326 0.011 -0.355", "H -2.200 -0.286 3.008", "H -3.381 1.284 1.614", "H -0.865 2.174 3.176", "H -0.189 2.994 -0.075", "H 0.996 3.551 1.947", "H 1.808 1.211 -0.241", "H 1.997 0.121 3.060", "H 2.934 -0.961 1.098", "H 0.805 -2.331 1.792", "H 2.143 2.212 -2.435", "H 1.409 -1.028 -3.828", "H 1.886 0.657 -2.562", "H 0.774 -1.152 -1.779", "H -1.901 -0.579 -2.828", "H -0.578 -0.130 -3.463"], "saddle 3": ["O 1.352 -0.344 -1.821", "Si -0.196 0.104 -1.569", "O -0.592 1.726 -1.808", "N -1.319 -1.009 -0.833", "Si -1.501 -1.752 0.702", "N -2.395 -0.726 1.776", "Si -3.360 0.649 1.384", "N -2.356 1.910 0.752", "Si -0.684 2.077 1.087", "N 0.337 0.813 0.336", "F -0.756 -0.318 -3.144", "O 3.091 0.808 -0.590", "O 2.217 -2.726 -0.823", "O 4.201 -1.259 0.604", "H 2.216 0.225 -1.262", "H -0.971 1.894 -2.682", "H -1.873 -1.479 -1.550", "H -2.191 -3.050 0.482", "H -0.194 -2.029 1.355", "H -2.415 -1.012 2.757", "H -4.397 0.387 0.354", "H -4.031 1.037 2.650", "H -2.658 2.309 -0.138", "H -0.169 3.373 0.608", "H -0.491 1.949 2.550", "H 1.289 1.178 0.163", "H 3.627 1.343 -1.193", "H 3.859 -0.432 0.137", "H 0.503 0.028 0.974", "H 1.821 -1.912 -1.228", "H 2.948 -2.359 -0.282", "H 5.092 -1.401 0.251"], "the products' complex": ["O 1.634 -1.855 -0.567", "Si 0.799 -1.050 -1.727", "O 0.875 0.530 -1.645", "N -0.802 -1.692 -1.745", "Si -1.617 -2.660 -0.574", "N -1.761 -1.809 0.926", "Si -1.835 -0.097 1.145", "N -0.314 0.736 1.056", "Si 0.967 0.652 2.206", "N 1.944 -0.779 1.982", "F 1.495 -1.566 -3.118", "O -1.032 2.190 -2.335", "O 3.058 1.828 -0.916", "O -1.034 3.478 0.148", "H 1.769 -1.416 0.321", "H -0.319 1.515 -2.100", "H -1.391 -1.381 -2.519", "H -2.938 -2.975 -1.179", "H -0.922 -3.937 -0.274", "H -1.677 -2.370 1.776", "H -2.698 0.470 0.084", "H -2.394 0.159 2.493", "H 0.051 0.787 0.086", "H 1.893 1.794 2.025", "H 0.338 0.688 3.549", "H 2.945 -0.665 2.154", "H -1.852 1.677 -2.388", "H -0.807 2.684 0.673", "H 1.633 -1.621 2.472", "H 2.843 2.240 -0.066", "H 2.227 1.329 -1.178", "H -1.079 3.115 -0.768"], "saddle 4": ["O 0.988 -1.091 -2.148", "Si -0.264 -0.207 -1.474", "O -0.185 1.492 -1.542", "N -1.636 -1.086 -0.838", "Si -1.919 -2.005 0.581", "N -2.443 -0.982 1.877", "Si -2.964 0.659 1.782", "N -1.642 1.648 1.278", "Si 0.022 1.220 1.360", "N 0.582 -0.038 0.242", "F -1.037 -0.178 -3.043", "O 3.067 0.400 0.017", "O 3.215 -2.108 -0.703", "O 2.483 2.424 -1.678", "H 1.705 -1.431 -1.576", "H -0.636 1.850 -2.319", "H -2.327 -1.274 -1.564", "H -2.948 -3.027 0.247", "H -0.702 -2.726 1.044", "H -2.509 -1.414 2.801", "H -4.070 0.887 0.817", "H -3.460 0.999 3.141", "H -1.864 2.398 0.622", "H 0.830 2.430 1.108", "H 0.312 0.700 2.719", "H 1.812 0.202 0.125", "H 3.394 0.646 0.894", "H 2.826 1.734 -1.050", "H 0.613 -0.945 0.718", "H 3.918 -2.235 -1.357", "H 3.313 -1.158 -0.384", "H 1.526 2.213 -1.697"]}, "run_times": ["search by a learned potential (OrbMol-v2) plus a model of solvation (32 atoms): 1,034 s on 32 vCPUs (AMD EPYC).", "convergence of saddles, with the descents to their ends, by B3LYP-D4 in C-PCM water, in PySCF, 8 runs (32 atoms): 587 to 1,376 s each on 16 vCPUs (AMD EPYC, Intel Xeon).", "relaxation of the lowest candidates by B3LYP-D4 in C-PCM water, in PySCF, 6 runs (32 atoms): 103 to 677 s each on 16 vCPUs (AMD EPYC, Intel Xeon).", "vibrations by B3LYP-D4 in C-PCM water, in PySCF, 9 runs (32 atoms): 652 to 2,583 s each on 32 vCPUs (AMD EPYC, Intel Xeon).", "def2-TZVPD single points in PySCF, in four functionals in SMD water, and in ωB97M-V also in C-PCM and a vacuum, 10 runs (32 atoms): 727 to 1,227 s each on 8 vCPUs (AMD EPYC, Intel Xeon).", "search by a learned potential (OrbMol-v2) plus a model of solvation, 3 runs (10 to 24 atoms): 130 to 364 s each on 16 vCPUs (AMD EPYC, Intel Xeon).", "relaxation of the lowest candidates by B3LYP-D4 in C-PCM water, in PySCF, 2 runs (22 to 24 atoms): 275 to 301 s each on 8 vCPUs (AMD EPYC, Intel Xeon).", "vibrations by B3LYP-D4 in C-PCM water, in PySCF, 2 runs (22 to 24 atoms): 524 to 544 s each on 16 vCPUs (AMD EPYC, Intel Xeon).", "relaxation of the lowest candidates by B3LYP-D4 in C-PCM water, in PySCF, 2 runs (2 to 10 atoms): 12 to 149 s each on 4 vCPUs (AMD EPYC, Intel Xeon).", "vibrations by B3LYP-D4 in C-PCM water, in PySCF, 2 runs (2 to 10 atoms): 7 to 75 s each on 4 vCPUs (AMD EPYC, Intel Xeon).", "search by a learned potential (OrbMol-v2) plus a model of solvation (2 atoms): 11 s on 4 vCPUs (AMD EPYC).", "ωB97M-V/def2-QZVPPD single point in SMD water, in PySCF, 9 runs (32 atoms): 271 to 395 s each on 32 vCPUs (AMD EPYC, Intel Xeon).", "def2-TZVPD single points in PySCF, in four functionals in SMD water, and in ωB97M-V also in C-PCM and a vacuum, 4 runs (2 to 24 atoms): 11 to 861 s each on 4 vCPUs (AMD EPYC, Intel Xeon).", "ωB97M-V/def2-QZVPPD single point in SMD water, in PySCF (22 atoms): 295 s on 8 vCPUs (AMD EPYC).", "ωB97M-V/def2-QZVPPD single point in SMD water, in PySCF (10 atoms): 50 s on 4 vCPUs (AMD EPYC)."]}